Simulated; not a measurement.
{"fragment": "PH2", "formula": "PH2", "face": "IrAl(110)", "about": "Part of a network of reactions for the thermal atomic layer deposition of IrAl on itself. The slab was cut from the crystal at rev-vdW-DF2's lattice (a = 3.006 Å), and is 6.5 Å thick, with its lowest 50% of atoms held and Al and Ir outermost. In rev-vdW-DF2 it had the lowest surface energy, by only 1 to 3%, of 8 endings of 5 low-index faces that aren't polar, each in its smallest cell, at chemical potentials midway between those of the film's equilibria with its two neighbouring solids. In rev-vdW-DF2's tests of this slab with Cl, CO and an adatom, a finer k-mesh than the energies' moved an energy of adsorption by up to 0.04 eV (2.2%), a wider cell (where the site was the same) by 0.02 eV (1.0%), and more held layers by 0.08 eV (4.1%), where the percentages are of those energies' mean size.", "method": "Plane-wave PAW DFT. rev-vdW-DF2 made the structures and vibrations, from starts that learned potentials proposed, and r²SCAN+rVV10, optB88-vdW and RPBE are single points on those structures. optB88-vdW is close kin to rev-vdW-DF2, so their agreement shows little, and RPBE has no dispersion, so it binds large fragments too weakly. A star marks what is adsorbed. Each fragment is alone in its cell on a clean face, where a film that grows is crowded and rough. Energies are electronic, with no zero-point energy unless they say so. The slab is Al32Ir32, with its lowest 32 atoms held, in a cell of 1.02 nm² by 22.5 Å, with a dipole correction. Its k-mesh is 2×2 shifted for structures and 3×3 for energies, which are extrapolated from a Gaussian smearing of 0.2 eV. Each energy had a search for lower electronic states. rev-vdW-DF2's also tested for a magnet, and the other methods have spin only where it found one. Free molecules and solids were relaxed in rev-vdW-DF2 too, in cells and meshes of their own, and each method has one cutoff for them and the slab. Atoms count as bonded within 1.22 times the sum of their covalent radii plus 0.1 Å, and hollows of different stacking aren't told apart. Wavenumbers are with the slab held still, so by the reduced mass the stretch of a bond to one of its atoms is too low, by up to about half where that atom is much the lighter.", "search": "The learned potential PET-MAD relaxed 32 starts, which were made by docking it at random sites. It then tried 16 changes to the lowest. Another learned potential relaxed 96 more starts. DFT relaxed 2 of the proposed structures.", "known_errors": ["Against 9 binding energies of H, O and small molecules on Ru, Rh and Ir, derived from measurements, the mean absolute error was 0.33 eV (29% of the mean size) in rev-vdW-DF2, 0.49 (43%) in r²SCAN+rVV10, 0.33 (29%) in optB88-vdW and 0.29 (25%) in RPBE. In rev-vdW-DF2, all of them were too strong. RPBE's error is mostly that of NH₃ and two alkanes, which it binds too weakly or not at all. In rev-vdW-DF2, 7 differences between them of over 0.2 eV (0.61 on average) were 25% off, and 100% had the right sign. So rev-vdW-DF2 missed our pass mark (0.2 eV and 25%, with differences under 50% off and 85% right in sign). Trends between faces are barely tested. No measured case had a halogen, a precursor or a large ligand, or was on Mo or a compound.", "A random 75 early fragments were searched again, about three times as hard and from another seed. In rev-vdW-DF2 that found a state over 0.1 eV lower (3% of a mean formation energy) in 6 of them, by at most 0.8 eV. The larger ones among them had had about 50 to 65 starts on PET-MAD, where later ones have 112."], "first_starts_that_became_something_else_on_PET-MAD": {"PH* + H*": 12, "2 H* + P*": 1}, "formation_energy_eV": {"reaction": "PH3(g) → PH2* + 0.5 H2(g)", "rev-vdW-DF2": -1.97, "r²SCAN+rVV10": -2.28, "optB88-vdW": -1.84, "RPBE": -1.52, "range": "0.76 eV, 40% of their mean size (0.44 eV without RPBE)", "signs": "agree"}, "in_rev-vdW-DF2": {"bonded": "P to 2 Al and 2 Ir", "bonds_to_the_slab_Å": {"P1–Ir(s)": [2.32, 2.32], "P1–Al(s)": [2.91, 2.91]}, "own_bonds_Å": {"P1–H2": 1.43, "P1–H3": 1.43}, "bader_charge_e": 0.04, "bader_charges_e": {"P1": 0.96, "H2": -0.46, "H3": -0.46}, "work_function_eV": {"clean": 5.22, "with_it": 4.85}, "d_band_centre_of_the_bonded_atoms_when_clean_eV": -1.69, "largest_move_of_a_slab_atom_Å": 0.18, "wavenumbers_cm-1": "117 238 348 531 572 591 1110 2287 2293", "poses_and_their_eV_above_it_on_the_structures_mesh": [["P to 2 Al and 2 Ir", 0.0], ["P to 1 Al and 1 Ir", 0.75]], "structure_Å": "P1 0.00 0.00 1.72; H2 -0.88 0.62 2.66; H3 0.88 -0.62 2.65; Al(s) -1.84 1.30 -0.13; Al(s) 1.84 -1.30 -0.13; Ir(s) -0.83 -1.17 -0.11; Ir(s) 0.83 1.17 -0.11"}, "run_times": ["a search for a fragment's poses with the learned potential PET-MAD (67 atoms): 85 s on 16 vCPUs (AMD EPYC).", "relaxations with a learned potential, and not DFT (67 atoms): 14 s on one shared H100.", "rev-vdW-DF2 relaxation of a slab, 3 runs (64 to 67 atoms): 18 to 41 s each on 16 vCPUs (AMD EPYC).", "rev-vdW-DF2 single point on a slab, with a search for lower electronic states, 3 runs (64 to 67 atoms): 18 to 291 s each on 16 vCPUs (AMD EPYC, Intel Xeon).", "r²SCAN+rVV10 single point on a slab, with a search for lower electronic states, 2 runs (64 to 67 atoms): 67 to 148 s each on 16 vCPUs (AMD EPYC, Intel Xeon).", "optB88-vdW single point on a slab, with a search for lower electronic states, 2 runs (64 to 67 atoms): 24 to 30 s each on 16 vCPUs (AMD EPYC).", "RPBE single point on a slab, with a search for lower electronic states, 2 runs (64 to 67 atoms): 18 to 23 s each on 16 vCPUs (AMD EPYC).", "rev-vdW-DF2 force constants of an adsorbate by finite differences in the DFT code (67 atoms): 154 s on 16 vCPUs (AMD EPYC)."]}